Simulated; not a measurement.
{"formula": "Ag2Al2SeS3", "space_group": "C2", "property": "point defect", "of": {"defect": "Ag vacancy"}, "method": {"name": "r²SCAN supercell at one k-point, searched from several starting structures in PBEsol, corrected for its size, and set against HSE06's band edges", "program": "VASP 6.6.1, with our DFT code for the band edges and the permittivity, and pydefect 0.10.1 for the correction", "known_error": "This sort of defect wasn't checked systematically, but donors' levels deeper than 0.1 eV were 0.4 eV from measured ones on average, and anion vacancies' 0.6 eV, and localised holes were up to 0.8 eV too deep; formation energies were 0.5 eV off for Schottky and Frenkel pairs, nearly all in halides, and a like calculation of neutral oxygen vacancies was 0.8 eV off."}, "notes": ["Charges from +1 to −1 were calculated, in a supercell of 48 atoms whose images lie 10.5 Å apart. There, at one mean-value k-point, away from Γ, VASP relaxed six defect structures with PBEsol, and then, with r²SCAN, the best at each charge that the defect held. A relaxation stops, often at its first step in the second functional, once it is predicted to gain under 4 meV more in the first or 8 meV in the second, and that gain is counted. One that runs out of steps may have up to 50 meV left. The size correction (after Kumagai and Oba) uses a static permittivity of 7.7 to 8.0 by axis.", "The remaining notes are on the crystal's structure and ground state.", "r²SCAN puts Cu's and Ag's filled d levels too high, so such a compound's gap is typically 0.6 to 1.1 eV too narrow, and can close."], "caution": "Some of these results are doubtful; see the notes after them.", "values": {"host_band_gap_eV": 2.91, "stable_charges": [0, -1], "further_charges_may_be_stable": true, "transition_levels": [{"charges": "0/-1", "above_valence_band_eV": 0.47, "below_conduction_band_eV": 2.44}], "formation_energy_with_fermi_level_at_valence_band_top_eV": {"0": 1.04, "-1": 1.52}, "formation_energy_with_fermi_level_in_mid_gap_eV": 0.06, "growth_for_these_energies": {"favours_the_defect": "most", "chemical_potentials_from_elements_at_0_K_eV": {"Ag": -0.37}, "in_equilibrium_with": ["elemental Se", "solid Al₂S₃ from the Materials Project"]}, "opposite_growth": {"chemical_potentials_from_elements_at_0_K_eV": {"Ag": 0.0}, "in_equilibrium_with": ["elemental Ag"], "adds_to_formation_energy_eV": 0.37}, "unpaired_electrons": {"0": 1, "-1": 0}}, "structure": {"cell": {"a": 11.923, "b": 5.751, "c": 5.847, "beta": 118.53}, "sites": [["Ag", "4c", 0.1339, 0, 0.871], ["Al", "4c", 0.127, 0.5177, 0.3822], ["Se", "2a", 0, 0.2957, 0], ["S", "2b", 0, 0.7198, 0.5], ["S", "4c", 0.2508, 0.267, 0.7026]], "relaxed_in": "r²SCAN", "starting_structure": "a calculated one from the Open Quantum Materials Database"}, "ground_state": {"method": "r²SCAN", "program": "our DFT code", "energy_above_hull_meV_per_atom": 3, "magnetic_order": "none"}, "notes_on_the_results": {"notes": ["Aligned by the mean electrostatic potential, HSE06's valence-band top lies 0.52 eV below r²SCAN's, and its conduction-band bottom 0.11 eV above r²SCAN's, whose gap is 2.29 eV with the supercell's settings. Unless it is said below, a deep level stays put while those edges move, so its depth changes by that edge's shift.", "At the level (0/−1) the hole is localised on and around one Ag (one with 3 S and 1 Se neighbours), though it is at the point of spreading. Its energy is taken from the orbital that it empties, in the distorted cell with that orbital filled, since r²SCAN would spread it out, and moves with the valence-band top from r²SCAN to HSE06. In our tests holes that spread this far over their neighbours came out 0.2 to 0.3 eV too deep in a cell of the usual size. It isn't known whether the defect can turn positive, since no starting structure put a second hole into the first one's distortion.", "At a charge of −1, its 3 nearest S (at first 2.57 Å away) move about 0.05 Å inwards, and its nearest Se (at first 2.68 Å away) moves about 0.15 Å inwards. At a charge of 0 the defect has the localised hole. 27% of its orbital is on one Ag, with 25% on one Se, 14% in all on two S and 6% on another Ag nearby. The first Ag's 3 bonds to S, of 2.60 Å, change by between −0.06 and +0.01 Å, and its bond to Se, of 2.65 Å, lengthens by 0.02 Å.", "These energies put the crystal 3 meV per atom above its competing phases of other formulas, which is within the functional's error, so it is taken as level with them, which narrows the chemical potentials' range or fixes them.", "The following capture's numbers are only for information, and aren't settled, since the carrier is loosely trapped, and in GaN such a one's emission came out 0.8 eV too low. At a charge of 0 the defect can capture an electron from the conduction-band bottom, which frees 2.44 eV. The atoms then move, by 2.9 amu^½ Å in mass-weighted distance, and give 0.27 eV to phonons, so the emission peaks at 2.17 eV. Of that relaxation, 0.10 eV is the correction for the cell's size, mostly for the ions' polarisation beyond it. The motion and its forces are only those within the cell. By the forces that set off that motion, the phonons' mean energy is 36 meV, and so the Huang–Rhys factor is 7.5. That makes the band 0.23 eV wide at half its height in the cold, and 0.30 eV at 300 K. The two states' parabolas cross 4.4 eV up, which is the classical barrier to capture without light. Any error in HSE06's gap passes into these energies.", "With the Fermi level less than 1.40 eV below the conduction-band bottom its energy is below zero, so it would form until it had pushed the Fermi level back.", "HSE06 often makes so wide a gap too narrow, by a few tenths of an eV or, in the widest, by over 2 eV, so levels may lie further from one edge or both than is given, and one just inside the true gap may be missed. The edges' error also passes into the formation energies of charged states, and of those with a shallow or localised carrier."]}, "run_times": {"this_property": ["Our DFT code, r²SCAN single point (8 atoms, 60 k-points): 9 s on 4 vCPUs (AMD EPYC).", "Our DFT code, HSE06 single point with band energies (8 atoms, 60 k-points, bands at 3 k-points): 57 s on 16 vCPUs (AMD EPYC).", "Our DFT code, r²SCAN single point with band energies (8 atoms, 5×5×5 k-mesh, bands at 4 k-points): 13 s on 4 vCPUs (AMD EPYC).", "Our DFT code, r²SCAN DFPT Γ-point phonons, permittivity and Born charges with their ground state (8 atoms, 96 k-points, further k-points of its own for the field's response): 37 s on 16 vCPUs (AMD EPYC).", "pydefect, finite-size charge corrections, 8 runs: 2 to 3 s each on 4 vCPUs (AMD EPYC), summing to 18 s.", "Its runs, timed or not, include those on the perfect crystal, and any on an element, but not those behind its hull of competing phases."]}}